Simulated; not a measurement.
{"formula": "TmPO4", "space_group": "I4_1/amd", "property": "the elastic constants, and the bulk, shear and Young's moduli", "method": {"name": "small strains, starting from the crystal as relaxed in optB86b-vdW", "program": "VASP 6.6.1", "run_in": "optB86b-vdW", "as_run": ["VASP strained the relaxed crystal, in optB86b-vdW."], "in_general": "The cell is strained slightly along each independent direction, its atoms are relaxed, and the elastic constants are read from the stresses, in the ground state's own method and magnetic order. The moduli are Hill's means for a dense polycrystal at 0 K. They say how a perfect crystal gives at first, and nothing of when it yields or breaks. Our DFT code, VASP or ABINIT gives the forces and stresses, and our own scripts fit the constants to them. Outside our DFT code they also relax the atoms, and they correct VASP's stress for its cutoff.", "caveats": ["Our PAW files hold the 4f electrons of Tm in the core, as those of a trivalent ion, so its 4f moments and levels are left out unless a method treats that shell by name."]}, "notes": ["VASP strained the relaxed crystal, in optB86b-vdW."], "caution": "Some of these results are doubtful; see the notes after them.", "structure": {"origin_choice": 2, "cell": {"a": 6.821, "c": 5.978}, "sites": [["Tm", "4a", 0, 0.75, 0.125], ["P", "4b", 0, 0.25, 0.375], ["O", "16h", 0, 0.0729, 0.2122]], "relaxed_in": "optB86b-vdW", "starting_structure": "a measured one from the Crystallography Open Database"}, "values": {"bulk_modulus_in_GPa": 158, "shear_modulus_in_GPa": 72, "Young's_modulus_in_GPa": 187}, "notes_on_the_results": {"notes": ["Elastic constants in GPa (atoms relaxed under strains of about 1%, x along a and y in the plane of a and b): C₁₁ = 301, C₁₂ = 33.4, C₁₃ = 102, C₃₃ = 381, C₄₄ = 82.8, C₆₆ = 20.8.", "A polycrystal, by Hill's mean: bulk modulus 158 GPa, shear modulus 71.6 GPa, Young's modulus 187 GPa, Poisson's ratio 0.30. The crystal is so anisotropic that the mean is only a rough guide, since Reuss's and Voigt's bounds put the shear modulus between 56.3 and 87.0 GPa."]}, "run_times": {"this_calculation": ["The learned potential PET-OMat, finite-difference Hessian to precondition DFT's relaxation, 4 runs (12 atoms): 9 to 10 s each on 4 vCPUs (Intel Xeon), summing to 39 s.", "VASP, optB86b-vdW relaxation in a fixed cell for the elastic constants, 4 runs (12 atoms, 5×5×5 k-mesh): from 79 s (2 steps) to 2.8 min (3 steps) on 16 vCPUs, summing to 8.5 min.", "Together these used 2.3 vCPU-hours."]}}